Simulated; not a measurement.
{"series": "Ions by the loss of X from MgHX, in the gas", "what_changes": "the ligand X", "about": "These values are gathered from the members' own records, and the series may have further members that aren't given here. A pair of members is compared in the methods that have both. The methods disagree on it if two put it in opposite orders, each by more than any stated margin, and it's otherwise too close to tell if one is within that margin. Signs are counted likewise. A percentage is null where the mean size is within the margin. Agreement between methods doesn't show that they're right.", "quantities": [{"quantity": "the threshold at 0 K of dissociative attachment, with the electron on what is lost, in eV", "methods_and_checks": ["A threshold is the least energy that an electron has to bring for the parts at rest, with no barrier or resonance calculated, and a negative one means that the step gives out energy. Single points in PySCF, in a triple-zeta basis with diffuse functions (quadruple zeta for CCSD(T)), on ωB97X-D3(BJ) structures, with a shared spin–orbit shift and, unless the value is vertical, zero-point energy. A member may never have been made. Each ion has the lowest form that any start reached. Other isomers weren't searched for, and may lie lower. Thresholds of attachment aren't checked against measurements."], "members": [{"member": "e⁻ + MgCpH → MgH + Cp⁻ (X = Cp)", "ωB97M-V": 1.93, "PBE0-D3(BJ)": 1.8, "r²SCAN-D4": 1.82, "B2GP-PLYP-D3(BJ)": 1.86, "CCSD(T)": 1.93}, {"member": "e⁻ + MgH2 → MgH + H⁻ (X = H)", "ωB97M-V": 2.3, "PBE0-D3(BJ)": 2.2, "r²SCAN-D4": 2.16, "B2GP-PLYP-D3(BJ)": 2.36, "CCSD(T)": 2.27}, {"member": "e⁻ + MgHEt → MgH + C2H5⁻ (X = Et)", "ωB97M-V": 2.72, "PBE0-D3(BJ)": 2.61, "r²SCAN-D4": 2.53, "B2GP-PLYP-D3(BJ)": 2.68, "CCSD(T)": 2.66}, {"member": "e⁻ + MgH(iPr) → MgH + iPr⁻ (X = iPr, isopropyl)", "ωB97M-V": 2.51, "PBE0-D3(BJ)": 2.37, "r²SCAN-D4": 2.24, "B2GP-PLYP-D3(BJ)": 2.47, "CCSD(T)": 2.45}, {"member": "e⁻ + MgH(tBu) → MgH + tBu⁻ (X = tBu, tert-butyl)", "ωB97M-V": 2.23, "PBE0-D3(BJ)": 2.06, "r²SCAN-D4": 1.91, "B2GP-PLYP-D3(BJ)": 2.15, "CCSD(T)": 2.15}, {"member": "e⁻ + MgH(vinyl) → MgH + C2H3⁻ (X = vinyl, vinyl)", "ωB97M-V": 2.44, "PBE0-D3(BJ)": 2.36, "r²SCAN-D4": 2.3, "B2GP-PLYP-D3(BJ)": 2.45, "CCSD(T)": 2.43}, {"member": "e⁻ + MgHCl → MgH + Cl⁻ (X = Cl)", "ωB97M-V": 1.36, "PBE0-D3(BJ)": 1.22, "r²SCAN-D4": 1.25, "B2GP-PLYP-D3(BJ)": 1.32, "CCSD(T)": 1.37}, {"member": "e⁻ + MgH(NH2) → MgH + NH2⁻ (X = NH2, amido)", "ωB97M-V": 3.01, "PBE0-D3(BJ)": 2.86, "r²SCAN-D4": 2.84, "B2GP-PLYP-D3(BJ)": 2.94, "CCSD(T)": 2.94}, {"member": "e⁻ + MgH(NHMe) → MgH + NHMe⁻ (X = NHMe, methylamido)", "ωB97M-V": 2.86, "PBE0-D3(BJ)": 2.7, "r²SCAN-D4": 2.66, "B2GP-PLYP-D3(BJ)": 2.83, "CCSD(T)": 2.84}, {"member": "e⁻ + MgH(NMe2) → MgH + NMe2⁻ (X = NMe2, dimethylamido)", "ωB97M-V": 2.49, "PBE0-D3(BJ)": 2.3, "r²SCAN-D4": 2.22, "B2GP-PLYP-D3(BJ)": 2.47, "CCSD(T)": 2.51}, {"member": "e⁻ + MgH(NEtMe) → MgH + NEtMe⁻ (X = NEtMe, ethylmethylamido)", "ωB97M-V": 2.44, "PBE0-D3(BJ)": 2.27, "r²SCAN-D4": 2.2, "B2GP-PLYP-D3(BJ)": 2.41, "CCSD(T)": 2.46}, {"member": "e⁻ + MgH(NEt2) → MgH + NEt2⁻ (X = NEt2, diethylamido)", "ωB97M-V": 2.43, "PBE0-D3(BJ)": 2.27, "r²SCAN-D4": 2.19, "B2GP-PLYP-D3(BJ)": 2.4, "CCSD(T)": 2.43}, {"member": "e⁻ + MgH(NiPr2) → MgH + NiPr2⁻ (X = NiPr2, diisopropylamido)", "ωB97M-V": 2.41, "PBE0-D3(BJ)": 2.27, "r²SCAN-D4": 2.18, "B2GP-PLYP-D3(BJ)": 2.39, "CCSD(T)": 2.4}, {"member": "e⁻ + MgH(OH) → MgH + OH⁻ (X = OH, hydroxo)", "ωB97M-V": 3.07, "PBE0-D3(BJ)": 2.9, "r²SCAN-D4": 2.93, "B2GP-PLYP-D3(BJ)": 2.99, "CCSD(T)": 3.04}, {"member": "e⁻ + MgH(OMe) → MgH + OCH3⁻ (X = OMe, methoxo)", "ωB97M-V": 2.7, "PBE0-D3(BJ)": 2.48, "r²SCAN-D4": 2.48, "B2GP-PLYP-D3(BJ)": 2.68, "CCSD(T)": 2.73}, {"member": "e⁻ + MgH(OEt) → MgH + OEt⁻ (X = OEt, ethoxo)", "ωB97M-V": 2.59, "PBE0-D3(BJ)": 2.37, "r²SCAN-D4": 2.36, "B2GP-PLYP-D3(BJ)": 2.56, "CCSD(T)": 2.62}, {"member": "e⁻ + MgH(OiPr) → MgH + OiPr⁻ (X = OiPr, isopropoxo)", "ωB97M-V": 2.51, "PBE0-D3(BJ)": 2.3, "r²SCAN-D4": 2.28, "B2GP-PLYP-D3(BJ)": 2.48, "CCSD(T)": 2.53}], "agreement": {"margin": 0.05, "all methods": {"on_each_member's_sign": {"agree": 17, "disagree": 0}, "on_each_pair's_order": {"agree": 107, "disagree": 6, "too_close_to_tell": 23}}, "PBE0-D3(BJ) against ωB97M-V": {"on_each_member's_sign": {"agree": 17, "disagree": 0}, "on_each_pair's_order": {"agree": 114, "disagree": 1, "too_close_to_tell": 21}, "mean_difference": -0.156, "mean_absolute_difference_as_percent_of_the_mean_size": 6.3, "mean_absolute_difference_in_changes_between_members_as_percent_of_their_mean_size": 10.8}, "r²SCAN-D4 against ωB97M-V": {"on_each_member's_sign": {"agree": 17, "disagree": 0}, "on_each_pair's_order": {"agree": 115, "disagree": 1, "too_close_to_tell": 20}, "mean_difference": -0.203, "mean_absolute_difference_as_percent_of_the_mean_size": 8.2, "mean_absolute_difference_in_changes_between_members_as_percent_of_their_mean_size": 16.5}, "B2GP-PLYP-D3(BJ) against ωB97M-V": {"on_each_member's_sign": {"agree": 17, "disagree": 0}, "on_each_pair's_order": {"agree": 118, "disagree": 0, "too_close_to_tell": 18}, "mean_difference": -0.0329, "mean_absolute_difference_as_percent_of_the_mean_size": 1.7, "mean_absolute_difference_in_changes_between_members_as_percent_of_their_mean_size": 8.4}, "CCSD(T) against ωB97M-V": {"on_each_member's_sign": {"agree": 17, "disagree": 0}, "on_each_pair's_order": {"agree": 119, "disagree": 0, "too_close_to_tell": 17}, "mean_difference": -0.0141, "mean_absolute_difference_as_percent_of_the_mean_size": 1.2, "mean_absolute_difference_in_changes_between_members_as_percent_of_their_mean_size": 9.8}}}, {"quantity": "the threshold at 0 K of dissociative ionisation, in eV", "methods_and_checks": ["A threshold is the least energy that an electron has to bring for the parts at rest, with no barrier or resonance calculated, and a negative one means that the step gives out energy. Single points in PySCF, in a triple-zeta basis with diffuse functions (quadruple zeta for CCSD(T)), on ωB97X-D3(BJ) structures, with a shared spin–orbit shift and, unless the value is vertical, zero-point energy. A member may never have been made. Each ion has the lowest form that any start reached. Other isomers weren't searched for, and may lie lower. The check that follows covers only the members that are marked as within it. On 16 measured thresholds of dissociative ionisation (of halomethanes, three hydrides and three carbonyls), ωB97M-V is off by a mean of 0.25 eV (2.1%), which passes the limit of 3% that was set beforehand, as do its trends."], "members": [{"member": "e⁻ + MgCpH → MgH⁺ + Cp + 2 e⁻ (X = Cp)", "ωB97M-V": 10.56, "PBE0-D3(BJ)": 10.6, "r²SCAN-D4": 10.59, "B2GP-PLYP-D3(BJ)": 10.66, "CCSD(T)": 10.66}, {"member": "e⁻ + MgH2 → MgH⁺ + H + 2 e⁻ (X = H)", "ωB97M-V": 9.92, "PBE0-D3(BJ)": 9.86, "r²SCAN-D4": 9.93, "B2GP-PLYP-D3(BJ)": 9.84, "CCSD(T)": 9.91}, {"member": "e⁻ + MgHEt → MgH⁺ + C2H5 + 2 e⁻ (X = Et)", "ωB97M-V": 9.33, "PBE0-D3(BJ)": 9.29, "r²SCAN-D4": 9.18, "B2GP-PLYP-D3(BJ)": 9.31, "CCSD(T)": 9.36}, {"member": "e⁻ + MgH(iPr) → MgH⁺ + iPr + 2 e⁻ (X = iPr, isopropyl)", "ωB97M-V": 9.07, "PBE0-D3(BJ)": 9.03, "r²SCAN-D4": 8.91, "B2GP-PLYP-D3(BJ)": 9.09, "CCSD(T)": 9.15}, {"member": "e⁻ + MgH(tBu) → MgH⁺ + tBu + 2 e⁻ (X = tBu, tert-butyl)", "ωB97M-V": 8.94, "PBE0-D3(BJ)": 8.89, "r²SCAN-D4": 8.77, "B2GP-PLYP-D3(BJ)": 8.98, "CCSD(T)": 9.05}, {"member": "e⁻ + MgH(vinyl) → MgH⁺ + C2H3 + 2 e⁻ (X = vinyl, vinyl)", "ωB97M-V": 9.99, "PBE0-D3(BJ)": 9.95, "r²SCAN-D4": 9.85, "B2GP-PLYP-D3(BJ)": 10.02, "CCSD(T)": 10.02}, {"member": "e⁻ + MgHCl → MgH⁺ + Cl + 2 e⁻ (X = Cl)", "ωB97M-V": 11.8, "PBE0-D3(BJ)": 11.81, "r²SCAN-D4": 11.91, "B2GP-PLYP-D3(BJ)": 11.8, "CCSD(T)": 11.81}, {"member": "e⁻ + MgH(NH2) → MgH⁺ + NH2 + 2 e⁻ (X = NH2, amido)", "ωB97M-V": 10.54, "PBE0-D3(BJ)": 10.48, "r²SCAN-D4": 10.47, "B2GP-PLYP-D3(BJ)": 10.55, "CCSD(T)": 10.58}, {"member": "e⁻ + MgH(NHMe) → MgH⁺ + NHMe + 2 e⁻ (X = NHMe, methylamido)", "ωB97M-V": 10.1, "PBE0-D3(BJ)": 10.05, "r²SCAN-D4": 10.01, "B2GP-PLYP-D3(BJ)": 10.16, "CCSD(T)": 10.2}, {"member": "e⁻ + MgH(NMe2) → MgH⁺ + NMe2 + 2 e⁻ (X = NMe2, dimethylamido)", "ωB97M-V": 9.81, "PBE0-D3(BJ)": 9.77, "r²SCAN-D4": 9.71, "B2GP-PLYP-D3(BJ)": 9.9, "CCSD(T)": 9.94}, {"member": "e⁻ + MgH(NEtMe) → MgH⁺ + NEtMe + 2 e⁻ (X = NEtMe, ethylmethylamido)", "ωB97M-V": 9.86, "PBE0-D3(BJ)": 9.84, "r²SCAN-D4": 9.8, "B2GP-PLYP-D3(BJ)": 9.95, "CCSD(T)": 10.01}, {"member": "e⁻ + MgH(NEt2) → MgH⁺ + NEt2 + 2 e⁻ (X = NEt2, diethylamido)", "ωB97M-V": 9.94, "PBE0-D3(BJ)": 9.92, "r²SCAN-D4": 9.88, "B2GP-PLYP-D3(BJ)": 10.04, "CCSD(T)": 10.09}, {"member": "e⁻ + MgH(NiPr2) → MgH⁺ + NiPr2 + 2 e⁻ (X = NiPr2, diisopropylamido)", "ωB97M-V": 10.0, "PBE0-D3(BJ)": 9.97, "r²SCAN-D4": 9.92, "B2GP-PLYP-D3(BJ)": 10.09, "CCSD(T)": 10.14}, {"member": "e⁻ + MgH(OH) → MgH⁺ + OH + 2 e⁻ (X = OH, hydroxo)", "ωB97M-V": 11.63, "PBE0-D3(BJ)": 11.55, "r²SCAN-D4": 11.64, "B2GP-PLYP-D3(BJ)": 11.7, "CCSD(T)": 11.74}, {"member": "e⁻ + MgH(OMe) → MgH⁺ + OCH3 + 2 e⁻ (X = OMe, methoxo)", "ωB97M-V": 11.01, "PBE0-D3(BJ)": 10.92, "r²SCAN-D4": 10.96, "B2GP-PLYP-D3(BJ)": 11.14, "CCSD(T)": 11.19}, {"member": "e⁻ + MgH(OEt) → MgH⁺ + OEt + 2 e⁻ (X = OEt, ethoxo)", "note": "OEt keeps 1 imaginary mode, of up to 64i cm⁻¹, which pushing the atoms that way didn't remove.", "ωB97M-V": 10.99, "PBE0-D3(BJ)": 10.9, "r²SCAN-D4": 10.94, "B2GP-PLYP-D3(BJ)": 11.14, "CCSD(T)": 11.19}, {"member": "e⁻ + MgH(OiPr) → MgH⁺ + OiPr + 2 e⁻ (X = OiPr, isopropoxo)", "ωB97M-V": 11.09, "PBE0-D3(BJ)": 11.0, "r²SCAN-D4": 11.04, "B2GP-PLYP-D3(BJ)": 11.22, "CCSD(T)": 11.28}], "agreement": {"margin": 0.05, "all methods": {"on_each_member's_sign": {"agree": 17, "disagree": 0}, "on_each_pair's_order": {"agree": 124, "disagree": 3, "too_close_to_tell": 9}}, "PBE0-D3(BJ) against ωB97M-V": {"on_each_member's_sign": {"agree": 17, "disagree": 0}, "on_each_pair's_order": {"agree": 128, "disagree": 0, "too_close_to_tell": 8}, "mean_difference": -0.0441, "mean_absolute_difference_as_percent_of_the_mean_size": 0.5, "mean_absolute_difference_in_changes_between_members_as_percent_of_their_mean_size": 4.1}, "r²SCAN-D4 against ωB97M-V": {"on_each_member's_sign": {"agree": 17, "disagree": 0}, "on_each_pair's_order": {"agree": 126, "disagree": 1, "too_close_to_tell": 9}, "mean_difference": -0.0629, "mean_absolute_difference_as_percent_of_the_mean_size": 0.8, "mean_absolute_difference_in_changes_between_members_as_percent_of_their_mean_size": 8.7}, "B2GP-PLYP-D3(BJ) against ωB97M-V": {"on_each_member's_sign": {"agree": 17, "disagree": 0}, "on_each_pair's_order": {"agree": 127, "disagree": 2, "too_close_to_tell": 7}, "mean_difference": 0.0594, "mean_absolute_difference_as_percent_of_the_mean_size": 0.7, "mean_absolute_difference_in_changes_between_members_as_percent_of_their_mean_size": 7.3}, "CCSD(T) against ωB97M-V": {"on_each_member's_sign": {"agree": 17, "disagree": 0}, "on_each_pair's_order": {"agree": 126, "disagree": 1, "too_close_to_tell": 9}, "mean_difference": 0.102, "mean_absolute_difference_as_percent_of_the_mean_size": 1.0, "mean_absolute_difference_in_changes_between_members_as_percent_of_their_mean_size": 7.9}}}, {"quantity": "the threshold at 0 K of dissociative attachment, with the electron on what remains, in eV", "methods_and_checks": ["A threshold is the least energy that an electron has to bring for the parts at rest, with no barrier or resonance calculated, and a negative one means that the step gives out energy. Single points in PySCF, in a triple-zeta basis with diffuse functions (quadruple zeta for CCSD(T)), on ωB97X-D3(BJ) structures, with a shared spin–orbit shift and, unless the value is vertical, zero-point energy. A member may never have been made. Each ion has the lowest form that any start reached. Other isomers weren't searched for, and may lie lower. Thresholds of attachment aren't checked against measurements."], "members": [{"member": "e⁻ + MgCpH → MgH⁻ + Cp (X = Cp)", "ωB97M-V": 2.87, "PBE0-D3(BJ)": 2.75, "r²SCAN-D4": 2.79, "B2GP-PLYP-D3(BJ)": 2.99, "CCSD(T)": 2.88}, {"member": "e⁻ + MgH2 → MgH⁻ + H (X = H)", "ωB97M-V": 2.23, "PBE0-D3(BJ)": 2.0, "r²SCAN-D4": 2.13, "B2GP-PLYP-D3(BJ)": 2.16, "CCSD(T)": 2.12}, {"member": "e⁻ + MgHEt → MgH⁻ + C2H5 (X = Et)", "ωB97M-V": 1.63, "PBE0-D3(BJ)": 1.44, "r²SCAN-D4": 1.37, "B2GP-PLYP-D3(BJ)": 1.64, "CCSD(T)": 1.57}, {"member": "e⁻ + MgH(iPr) → MgH⁻ + iPr (X = iPr, isopropyl)", "ωB97M-V": 1.38, "PBE0-D3(BJ)": 1.18, "r²SCAN-D4": 1.11, "B2GP-PLYP-D3(BJ)": 1.42, "CCSD(T)": 1.36}, {"member": "e⁻ + MgH(tBu) → MgH⁻ + tBu (X = tBu, tert-butyl)", "ωB97M-V": 1.25, "PBE0-D3(BJ)": 1.03, "r²SCAN-D4": 0.96, "B2GP-PLYP-D3(BJ)": 1.31, "CCSD(T)": 1.27}, {"member": "e⁻ + MgH(vinyl) → MgH⁻ + C2H3 (X = vinyl, vinyl)", "ωB97M-V": 2.3, "PBE0-D3(BJ)": 2.1, "r²SCAN-D4": 2.05, "B2GP-PLYP-D3(BJ)": 2.35, "CCSD(T)": 2.23}, {"member": "e⁻ + MgHCl → MgH⁻ + Cl (X = Cl)", "ωB97M-V": 4.11, "PBE0-D3(BJ)": 3.96, "r²SCAN-D4": 4.1, "B2GP-PLYP-D3(BJ)": 4.12, "CCSD(T)": 4.02}, {"member": "e⁻ + MgH(NH2) → MgH⁻ + NH2 (X = NH2, amido)", "ωB97M-V": 2.84, "PBE0-D3(BJ)": 2.62, "r²SCAN-D4": 2.66, "B2GP-PLYP-D3(BJ)": 2.88, "CCSD(T)": 2.79}, {"member": "e⁻ + MgH(NHMe) → MgH⁻ + NHMe (X = NHMe, methylamido)", "ωB97M-V": 2.41, "PBE0-D3(BJ)": 2.19, "r²SCAN-D4": 2.2, "B2GP-PLYP-D3(BJ)": 2.49, "CCSD(T)": 2.41}, {"member": "e⁻ + MgH(NMe2) → MgH⁻ + NMe2 (X = NMe2, dimethylamido)", "ωB97M-V": 2.12, "PBE0-D3(BJ)": 1.91, "r²SCAN-D4": 1.91, "B2GP-PLYP-D3(BJ)": 2.22, "CCSD(T)": 2.15}, {"member": "e⁻ + MgH(NEtMe) → MgH⁻ + NEtMe (X = NEtMe, ethylmethylamido)", "ωB97M-V": 2.17, "PBE0-D3(BJ)": 1.98, "r²SCAN-D4": 1.99, "B2GP-PLYP-D3(BJ)": 2.28, "CCSD(T)": 2.22}, {"member": "e⁻ + MgH(NEt2) → MgH⁻ + NEt2 (X = NEt2, diethylamido)", "ωB97M-V": 2.25, "PBE0-D3(BJ)": 2.07, "r²SCAN-D4": 2.07, "B2GP-PLYP-D3(BJ)": 2.36, "CCSD(T)": 2.3}, {"member": "e⁻ + MgH(NiPr2) → MgH⁻ + NiPr2 (X = NiPr2, diisopropylamido)", "ωB97M-V": 2.31, "PBE0-D3(BJ)": 2.12, "r²SCAN-D4": 2.12, "B2GP-PLYP-D3(BJ)": 2.42, "CCSD(T)": 2.35}, {"member": "e⁻ + MgH(OH) → MgH⁻ + OH (X = OH, hydroxo)", "ωB97M-V": 3.94, "PBE0-D3(BJ)": 3.7, "r²SCAN-D4": 3.83, "B2GP-PLYP-D3(BJ)": 4.02, "CCSD(T)": 3.96}, {"member": "e⁻ + MgH(OMe) → MgH⁻ + OCH3 (X = OMe, methoxo)", "ωB97M-V": 3.32, "PBE0-D3(BJ)": 3.07, "r²SCAN-D4": 3.16, "B2GP-PLYP-D3(BJ)": 3.47, "CCSD(T)": 3.4}, {"member": "e⁻ + MgH(OEt) → MgH⁻ + OEt (X = OEt, ethoxo)", "note": "OEt keeps 1 imaginary mode, of up to 64i cm⁻¹, which pushing the atoms that way didn't remove.", "ωB97M-V": 3.3, "PBE0-D3(BJ)": 3.05, "r²SCAN-D4": 3.14, "B2GP-PLYP-D3(BJ)": 3.46, "CCSD(T)": 3.41}, {"member": "e⁻ + MgH(OiPr) → MgH⁻ + OiPr (X = OiPr, isopropoxo)", "ωB97M-V": 3.4, "PBE0-D3(BJ)": 3.15, "r²SCAN-D4": 3.23, "B2GP-PLYP-D3(BJ)": 3.55, "CCSD(T)": 3.5}], "agreement": {"margin": 0.05, "all methods": {"on_each_member's_sign": {"agree": 17, "disagree": 0}, "on_each_pair's_order": {"agree": 124, "disagree": 4, "too_close_to_tell": 8}}, "PBE0-D3(BJ) against ωB97M-V": {"on_each_member's_sign": {"agree": 17, "disagree": 0}, "on_each_pair's_order": {"agree": 128, "disagree": 0, "too_close_to_tell": 8}, "mean_difference": -0.206, "mean_absolute_difference_as_percent_of_the_mean_size": 8.0, "mean_absolute_difference_in_changes_between_members_as_percent_of_their_mean_size": 4.2}, "r²SCAN-D4 against ωB97M-V": {"on_each_member's_sign": {"agree": 17, "disagree": 0}, "on_each_pair's_order": {"agree": 127, "disagree": 1, "too_close_to_tell": 8}, "mean_difference": -0.177, "mean_absolute_difference_as_percent_of_the_mean_size": 6.9, "mean_absolute_difference_in_changes_between_members_as_percent_of_their_mean_size": 8.6}, "B2GP-PLYP-D3(BJ) against ωB97M-V": {"on_each_member's_sign": {"agree": 17, "disagree": 0}, "on_each_pair's_order": {"agree": 128, "disagree": 2, "too_close_to_tell": 6}, "mean_difference": 0.0771, "mean_absolute_difference_as_percent_of_the_mean_size": 3.3, "mean_absolute_difference_in_changes_between_members_as_percent_of_their_mean_size": 7.1}, "CCSD(T) against ωB97M-V": {"on_each_member's_sign": {"agree": 17, "disagree": 0}, "on_each_pair's_order": {"agree": 126, "disagree": 1, "too_close_to_tell": 9}, "mean_difference": 0.00647, "mean_absolute_difference_as_percent_of_the_mean_size": 2.1, "mean_absolute_difference_in_changes_between_members_as_percent_of_their_mean_size": 8.0}}}]}